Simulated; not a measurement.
{"formula": "CsAu2F7", "space_group": "C2/c", "property": "point defect", "of": {"defect": "Ba on Cs's site"}, "method": {"name": "r²SCAN supercell at one k-point, searched from several starting structures in PBEsol, corrected for its size, and set against HSE06's band edges", "program": "VASP 6.6.1, with our DFT code for the band edges and the permittivity, and pydefect 0.10.1 for the correction"}, "notes": ["Charges from +1 to −1 were calculated, in a supercell of 80 atoms whose images lie 11.5 Å apart. There, at one mean-value k-point, away from Γ, VASP relaxed eleven defect structures with PBEsol, and then, with r²SCAN, the best at each charge that the defect held. A relaxation stops, often at its first step in the second functional, once it is predicted to gain under 4 meV more in the first or 8 meV in the second, and that gain is counted. One that runs out of steps may have up to 50 meV left. The size correction (after Kumagai and Oba) uses a static permittivity of 4.0 to 5.3 by axis.", "The band edges are HSE06's, by our DFT code, 4.0 eV apart. Aligned by the mean electrostatic potential, HSE06's valence-band top lies 1.06 eV below r²SCAN's, and its conduction-band bottom 0.64 eV above r²SCAN's, whose gap is 2.30 eV with the supercell's settings. These values leave out spin–orbit coupling, which narrows the ground state's gap by 0.13 eV. Unless it is said below, a deep level stays put while those edges move, so its depth changes by that edge's shift.", "Only the nearest neighbours are listed, so longer bonds may be left out.", "The remaining notes are on the crystal's structure and ground state.", "In our tests on compounds of Rh, Ir, Pd, Pt or Au with oxygen or a halogen, the gap in r²SCAN was typically 30 to 50% narrower than HSE06's, which may itself be too wide.", "With spin–orbit coupling a gap in r²SCAN is usually too narrow, so it needn't be nearer the real one than the gap without."], "caution": "Some of these results are doubtful; see the notes after them.", "structure": {"cell": {"a": 11.452, "b": 10.803, "c": 7.464, "beta": 125.14}, "sites": [["Cs", "4e", 0, 0.193, 0.25], ["Au", "8f", 0.1868, 0.3999, 0.8533], ["F", "4e", 0, 0.6805, 0.25], ["F", "8f", 0.1322, 0.0333, 0.0486], ["F", "8f", 0.1421, 0.453, 0.4478], ["F", "8f", 0.2328, 0.2509, 0.7628]], "relaxed_in": "r²SCAN", "starting_structure": "a calculated one from the Materials Project"}, "values": {"stable_charges": null, "transition_levels": null, "formation_energy_with_fermi_level_at_valence_band_top_eV": null, "formation_energy_with_fermi_level_in_mid_gap_eV": null}, "ground_state": {"method": "r²SCAN", "program": "our DFT code", "energy_above_hull_meV_per_atom": 0, "magnetic_order": "none"}, "notes_on_the_results": {"notes": ["The defect's levels aren't settled, since at a charge of −1 a run didn't finish or didn't settle.", "The study goes on without counting those runs of the defect, so none of the numbers below is settled. As the Fermi level rises through the gap, the defect's charge goes from +1 to 0. (+1/0) lies 2.07 eV above the valence-band top and 1.94 eV below the conduction-band bottom: its electron traps itself on a single Au (one with 4 F neighbours). That comes from the closed shell's own orbital, counted from the band edge, which avoids the self-interaction that spreads such a carrier. This level moves with that edge, so HSE06's shift is no part of its depth.", "At a charge of +1, it has 12 F at 2.75 to 3.72 Å, where Cs had 12 F at 3.06 to 3.71 Å. At a charge of 0 the defect has the trapped electron. 51% of its orbital is on one Au, with 41% in all on four F nearby. The Au's 4 bonds to F, of 1.92 to 2.02 Å, lengthen by between 0.08 and 0.20 Å.", "Formation energy, not settled: 0.75 eV with the Fermi level in mid-gap (−1.25 eV at the valence-band top and 0.82 eV at the conduction-band bottom), under the conditions of growth that favour the defect most, with chemical potentials, counted from the elements at 0 K, of −10.82 eV for Ba and −5.63 eV for Cs, in equilibrium with solid CsAuF₄ from the Materials Project, solid Au₃F₈ from the Materials Project and solid BaAu₂F₈ from the Materials Project. Where the energy is below zero, the defect would form until it had moved the Fermi level.", "At a charge of 0 the defect can capture a hole from the valence-band top, which frees 2.07 eV. Its luminescence isn't settled, since its levels aren't, so these numbers are only for information. The atoms then move, by 6.7 amu^½ Å in mass-weighted distance, and give 0.99 eV to phonons, so the emission peaks at 1.08 eV. Of that relaxation, 0.26 eV is the correction for the cell's size, mostly for the ions' polarisation beyond it. The motion and its forces are only those within the cell. By the forces that set off that motion, the phonons' mean energy is 44 meV, and so the Huang–Rhys factor is 22. That makes the band 0.49 eV wide at half its height in the cold, and 0.59 eV at 300 K. The two states' parabolas cross 0.30 eV up, which is the classical barrier to capture without light. Any error in HSE06's gap passes into these energies.", "At a charge of −1 at least one starting structure didn't settle, or rearranged the whole cell, and is left out. At a charge of −1 the extra electrons spread widely from each of the search's usual starting structures that settled in PBEsol, whose conduction band lies too low. A DX centre isn't ruled out."], "on_the_method": {"known_error": "Twenty donors' levels were 0.15 eV from measured ones on average, but the seven deeper than 0.1 eV were 0.4 off and the worst 1.4; formation energies were 0.5 eV off for Schottky and Frenkel pairs, nearly all in halides, and a like calculation of neutral oxygen vacancies was 0.8 eV off."}}, "run_times": {"this_property": ["Our DFT code, r²SCAN single point (20 atoms, 3×3×3 k-mesh): 12 s on 4 vCPUs (Intel Xeon).", "Our DFT code, HSE06 single point with band energies (20 atoms, 3×3×3 k-mesh, bands at 6 k-points): 2.6 min on 16 vCPUs (AMD EPYC).", "Our DFT code, r²SCAN single point with band energies (20 atoms, 48 k-points, bands at 4 k-points): 27 s on 4 vCPUs (Intel Xeon).", "Our DFT code, r²SCAN DFPT Γ-point phonons, permittivity and Born charges with their ground state (20 atoms, 45 k-points, further k-points of its own for the field's response): 76 s on 16 vCPUs (AMD EPYC).", "pydefect, finite-size charge corrections, 16 runs: 2 to 3 s each on 4 vCPUs, summing to 34 s.", "Its runs, timed or not, include those on the perfect crystal, and any on an element, but not those behind its hull of competing phases."]}}